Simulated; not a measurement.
{"formula": "GaAlAsP", "space_group": "R3m", "property": "refractive index and optical absorption", "method": {"name": "r²SCAN by independent particles, moved to HSE06's gap, without excitons, local fields, phonons or spin–orbit coupling", "program": "dft", "known_error": "In our tests on 54 crystals with direct gaps over 1.2 eV, it missed the refractive index measured below the gap by 3% on average, while Abbe numbers were about a quarter too high, and absorption near the edge was often only half the measured."}, "notes": ["The onsets share the error of HSE06's gap. In our tests on 150 semiconductors to which it gave 1 to 4 eV, HSE06 missed the measured gap by 0.3 eV on average, and was up to about 1 eV too narrow in ionic ones.", "The remaining notes are on the crystal's structure and ground state.", "The gap in r²SCAN is typically 20 to 30% too narrow, by our tests."], "caution": "Some of these results are doubtful; see the notes after them.", "structure": {"cell": {"a": 3.937, "c": 19.294}, "sites": [["Ga", "3a", 0, 0, 0], ["Al", "3a", 0, 0, 0.4957], ["As", "3a", 0, 0, 0.8729], ["P", "3a", 0, 0, 0.3728]], "relaxed_in": "r²SCAN", "starting_structure": "a calculated one from the Alexandria database"}, "values": {"refractive_index_at_long_wavelengths": 2.92, "electronic_permittivity": 8.52, "refractive_index_at_589_nm": 3.23, "refractive_index_at_589_nm_by_polarisation": {"across c": 3.22, "along c": 3.24}, "birefringence_at_long_wavelengths": 0.016, "birefringence_at_589_nm": 0.011, "abbe_number": null, "onset_of_direct_absorption_at_1_per_μm_eV": 2.26, "onset_above_band_gap_eV": 0.17, "onset_of_direct_absorption_at_10_per_μm_eV": 3.22, "direct_absorption_at_589_nm_per_μm": 0.14, "efficiency_of_an_ideal_solar_cell_0.5_μm_thick_by_direct_absorption_percent": 15.1}, "ground_state": {"method": "r²SCAN", "program": "dft", "energy_above_hull_meV_per_atom": 32, "magnetic_order": "none"}, "notes_on_the_results": {"notes": ["Every transition is moved up by 0.41 eV, which makes the least direct gap 2.10 eV, as in HSE06. That is also its band gap.", "The transition across r²SCAN's least direct gap, at Γ, is allowed: its Kane energy 2|p|²/m is 3.1 eV, as a mean over polarisations (4.7 across c and 0.00 along c). That is summed over the 2 transitions within about 0.03 eV of the lowest. Another strong transition lies only 0.06 eV higher, and isn't counted.", "The polarisations' onsets lie close together: their spread, from where one reaches 1 per μm to where all do, is 0.06 eV.", "Up to 9 eV, the mean ε₂, smoothed, has peaks of 30 at 5.0 eV and 14 at 6.4 eV.", "Light of 589 nm lies above the direct gap, so the index there is the real part of a complex one, which we haven't tested and which can change fast with the wavelength. The mean index rises by 0.2347 from 656 to 486 nm, for an Abbe number of 9.5, which doesn't count, since the crystal absorbs at or near those wavelengths.", "Sunlight (AM1.5G) offers 12.6 mA/cm² above the band gap of 2.10 eV, of which a film 500 nm thick on a mirror, with no reflection at its front, absorbs 9.2. With only the radiative loss of a perfect absorber with that gap, a film's efficiency would be 15.1%.", "Spin–orbit coupling, which is left out, narrows the band gap by 0.08 eV, and may move the onsets by as much."]}, "run_times": {"this_property": ["HSE06 single point (4 atoms, 108 k-points): 7 s on 16 vCPUs (AMD EPYC).", "r²SCAN single point with independent-particle optics, 2 runs (4 atoms, 196 k-points): 3 s (1 k-point for the optics, 8 empty bands) and 19 s (18 empty bands) on 4 vCPUs (AMD EPYC).", "Together these used 3.3 vCPU-minutes."]}}